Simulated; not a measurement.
{"formula": "Ba2TiO4", "space_group": "P2_1/c", "property": "point defect", "of": {"defect": "interstitial O"}, "method": {"name": "DD-RSH-CAM supercell at one k-point, with the atoms relaxed from where r²SCAN left them after a search in PBEsol, and corrected for its size, with r²SCAN's changes of energy in a larger supercell of 112 atoms", "program": "VASP 6.6.1, with our DFT code for the band gap and the permittivities, and pydefect 0.10.1 for the correction", "known_error": "This sort of defect wasn't checked systematically, but donors' levels deeper than 0.1 eV were 0.4 eV from measured ones on average, and anion vacancies' 0.2 eV; those tests had no larger supercell and no relaxation in the hybrid."}, "notes": ["Charges from +2 to −2 were calculated, in a supercell of 56 atoms whose images lie 9.8 Å apart. There, at one mean-value k-point, away from Γ, VASP relaxed 64 defect structures with PBEsol, and then, with r²SCAN, the best at each charge that the defect held. A relaxation stops, often at its first step in the second functional, once it is predicted to gain under 4 meV more in the first or 8 meV in the second, and that gain is counted. One that runs out of steps may have up to 50 meV left. The size correction (after Kumagai and Oba) uses a static permittivity of 13.0 to 16.5 by axis.", "Each charge's spin was chosen at a k-point that splits degenerate levels, and in PBEsol unless another came close there, so a higher one may be the true one. Only its likeliest places were calculated, so a lower one may have been missed. Only the nearest neighbours are listed, so longer bonds may be left out.", "The remaining notes are on the crystal's structure and ground state.", "In a wide-gap oxide of Ti, V, Nb, Ta, Mo or W, the gap in r²SCAN is typically 0 to 15% below the measured edge of absorption, by our tests."], "caution": "Some of these results are doubtful; see the notes after them.", "structure": {"cell": {"a": 6.148, "b": 7.682, "c": 11.873, "beta": 117.45}, "sites": [["Ba", "4e", 0.0251, -0.0011, 0.3007], ["Ba", "4e", 0.3069, 0.1594, 0.0743], ["Ti", "4e", 0.3434, 0.72, 0.0828], ["O", "4e", 0.1424, 0.6755, 0.6375], ["O", "4e", 0.2591, 0.6813, 0.4281], ["O", "4e", 0.2791, 0.0091, 0.5655], ["O", "4e", 0.3336, 0.2397, 0.8116]], "relaxed_in": "r²SCAN", "starting_structure": "a measured one from the Crystallography Open Database"}, "values": {"host_band_gap_eV": 7.3, "stable_charges": [2, 1, 0, -2], "transition_levels": [{"charges": "+2/+1", "above_valence_band_eV": 1.68, "below_conduction_band_eV": 5.62}, {"charges": "+1/0", "above_valence_band_eV": 1.77, "below_conduction_band_eV": 5.54}, {"charges": "0/-2", "above_valence_band_eV": 3.75, "below_conduction_band_eV": 3.55}]}, "ground_state": {"method": "r²SCAN", "program": "our DFT code", "energy_above_hull_meV_per_atom": 0, "magnetic_order": "none"}, "notes_on_the_results": {"notes": ["VASP then relaxed the perfect cell and five of the defect's structures in DD-RSH-CAM, on the same lattice. The perfect cell's atoms moved by up to 0.12 Å, which gained 0.41 eV, and the defect's structures were given the same moves beforehand. The valence-band top is the perfect cell's highest level, moved by r²SCAN's step from its k-point to the true top. The gap of 7.30 eV is DD-RSH-CAM's by our DFT code on r²SCAN's structure, plus the 0.06 eV by which relaxing widened it at the cell's k-point. DD-RSH-CAM's share of exact exchange falls from 100% at short range to 28% at long range, which is the inverse of the crystal's electronic permittivity, and is half way between at 0.4 Å. Where a band edge is made of d levels whose shell isn't full, DD-RSH-CAM's gap can be far too wide: by 1 to 3 eV in the monoxides from MnO to NiO (Liu et al., 2020, J. Phys.: Condens. Matter 32, 015502). In our tests it is 0.7 eV too wide in TiO₂, whose shell is empty, and in LiCoO₂, whose cobalt has no moment, it is 6.5 eV where HSE06 gives 4.2.", "With r²SCAN, VASP also relaxed the states that are stable or nearly so in a larger supercell, of 112 atoms whose images lie 13.1 Å apart, and corrected them likewise. That changed their energies by −0.02 eV at +2, −0.01 eV at +1, 0.00 eV at 0, −0.04 eV at −1 and −0.04 eV at −2. DD-RSH-CAM wasn't run in that cell, and its energies at those charges are given the same changes.", "As the Fermi level rises through the gap, the defect's charge goes from +2 to +1, then 0, then −2. (+2/+1) lies 1.68 eV above the valence-band top and 5.62 eV below the conduction-band bottom. (+1/0) lies 1.77 eV above the valence-band top and 5.54 eV below the conduction-band bottom. (0/−2) lies 3.75 eV above the valence-band top and 3.55 eV below the conduction-band bottom. It takes more than one electron at once (negative U), and there the charge −1 lies 0.23 eV higher.", "Counting from the valence-band top, the study from r²SCAN's energies, in HSE06's gap of 5.7 eV, has (+2/+1) at 0.20 eV; (+1/0) at 0.80 eV; (0/−2) at 2.49 eV. That puts (+2/+1) 5.54 eV, (+1/0) 4.93 eV and (0/−2) 3.25 eV below HSE06's conduction-band bottom.", "At a charge of −2, it has 1 Ti at 1.84 Å and 3 Ba at 2.50 to 2.56 Å, and one O atom has moved 1.3 Å away from it. At a charge of 0, it has 1 O at 1.45 Å. At a charge of +1, with one unpaired electron and 91% of the atoms' spin on two O, it has 1 O at 1.31 Å. At a charge of +2, it has 2 O at 1.40 Å, and one O atom has moved 0.9 Å towards it.", "The defect's own relaxation in DD-RSH-CAM gained 0.20 eV at +2, 0.21 eV at +1, 0.34 eV at 0, 0.15 eV at −1 and 0.16 eV at −2.", "The following capture's numbers are only for information, and aren't settled, since one of its two states isn't counted as stable. At a charge of −1 the defect can capture an electron from the conduction-band bottom, which frees 3.78 eV. The atoms then move, by 6.0 amu^½ Å in mass-weighted distance, and give 2.07 eV to phonons, so the emission peaks at 1.70 eV. Of that relaxation, 0.44 eV is the correction for the cell's size, mostly for the ions' polarisation beyond it. The motion and its forces are only those within the cell. By the forces that set off that motion, the phonons' mean energy is 58 meV, and so the Huang–Rhys factor is 36. That makes the band 0.82 eV wide at half its height in the cold, and 0.91 eV at 300 K. The two states' parabolas cross 0.35 eV up, which is the classical barrier to capture without light. Any error in DD-RSH-CAM's gap passes into these energies. This capture is at the level (−1/−2), 3.53 eV above the valence-band top and 3.78 eV below the conduction-band bottom. That isn't among the levels above, since the state at a charge of −1 misses being stable by 0.23 eV where it comes nearest. In that state, with one unpaired electron and 87% of the atoms' spin on two O, it has 1 Ti at 1.87 Å, 1 O at 2.14 Å and 3 Ba at 2.57 to 2.75 Å, and one O atom has moved 1.2 Å away from it.", "At a charge of −2 at least one starting structure didn't settle, or rearranged the whole cell, and is left out.", "The charge +1 is stable by only 0.05 eV, which is within this method's error, so it may not be stable at all. In the study in r²SCAN, the last hole at a charge of +2 and +1 is bound hardly more deeply, if at all, than one that traps itself in the perfect crystal, which gains 0.72 eV with its self-interaction avoided. So it may belong or pass to the host, and those charges may not be stable."]}, "run_times": {"this_property": ["Our DFT code, r²SCAN DFPT permittivity and Born charges with their ground state (28 atoms, 24 k-points, further k-points of its own for the field's response): 57 s on 16 vCPUs (AMD EPYC).", "Our DFT code, RPA@r²SCAN dielectric matrix at one q-point with its ground state (28 atoms, 2 k-points, 2,076 empty bands, 150 eV screening cutoff): 1.7 min on 16 vCPUs (AMD EPYC).", "Our DFT code, DD-RSH-CAM single point (28 atoms, 12 k-points): 2.0 min on 16 vCPUs (AMD EPYC).", "Our DFT code, DD-RSH-CAM's screened stand-in single point with band energies (28 atoms, 12 k-points, bands at 7 k-points): 5.8 min on 16 vCPUs (AMD EPYC).", "Our DFT code, r²SCAN single point (28 atoms, 24 k-points): 14 s on 4 vCPUs (AMD EPYC).", "Our DFT code, HSE06 single point with band energies (28 atoms, 12 k-points, bands at 7 k-points): 4.8 min on 16 vCPUs (AMD EPYC).", "Our DFT code, r²SCAN single point with band energies (28 atoms, 40 k-points, bands at 4 k-points): 10 s on 16 vCPUs (AMD EPYC).", "Our DFT code, r²SCAN DFPT Γ-point phonons, permittivity and Born charges with their ground state (28 atoms, 24 k-points, further k-points of its own for the field's response): 1.8 min on 16 vCPUs (AMD EPYC).", "pydefect, finite-size charge corrections, 58 runs: 2 to 3 s each on 4 vCPUs, summing to 2.1 min.", "Its runs, timed or not, include those on the perfect crystal, and the semilocal search for the defect's structures."]}}